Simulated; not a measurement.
{"formula": "MgFe2O4", "space_group": "Imma", "property": "relaxed structure and ground state", "method": {"name": "AM05", "program": "VASP 6.6.1", "in_general": "The crystal is relaxed with density functional theory in VASP, a plane-wave PAW code, using AM05, a GGA functional, with spin. DFT starts from a learned potential's guess (PET-MAD or PET-OMat) where that lies near the starting structure, and from the starting structure too where the guess goes far. A few collinear magnetic orders are tried wherever a moment survives, and the relaxation keeps the starting symmetry unless such an order lowers it. All this is at 0 K, for perfectly ordered crystals, without zero-point energy, spin–orbit coupling, a Hubbard U or long-range dispersion forces. VASP gives the energies, forces and stresses, and our own optimiser moves the atoms and the cell, with the stress corrected for the finite cutoff.", "caveats": ["The ground state's runs didn't search the filling of the open d or f shell, so a state of lower energy, perhaps with a gap, may have been missed.", "The real crystal is a cubic spinel that is mostly inverse, with Mg and Fe mixed on the octahedral sites. This is an ordered model of the wholly inverse one, in Imma, whose a and b axes lie at 45° to the cube's."]}, "structure": {"cell": {"a": 5.824, "b": 5.957, "c": 8.209}, "sites": [["Mg", "4a", 0, 0, 0], ["Fe", "4c", 0.25, 0.25, 0.25], ["Fe", "4e", 0, 0.25, 0.6218], ["O", "8h", 0, 0.0109, 0.2526], ["O", "8i", 0.2423, 0.25, 0.0163]], "relaxed_in": "AM05", "starting_structure": "a guess, made by putting its elements into the structure of NiFe2O4 from the Materials Project", "before_relaxation": {"space_group": "Imma", "cell": {"a": 5.936, "b": 5.939, "c": 8.341}, "sites": [["Mg", "4a", 0, 0, 0], ["Fe", "4c", 0.25, 0.25, 0.25], ["Fe", "4e", 0, 0.25, 0.6225], ["O", "8h", 0, 0.0135, 0.2477], ["O", "8i", 0.2404, 0.25, 0.0084]]}}, "values": {"volume_Å3_per_atom": 10.17, "density_g_per_cm3": 4.66, "band_gap_eV": 0.0, "magnetic_order": "ferrimagnetic", "net_spin_moment_μB_per_formula_unit": 0.23, "largest_atomic_spin_moment_μB": 3.23}, "notes_on_the_results": {"notes": ["Relaxed MgFe₂O₄: space group Imma, 14 atoms in the primitive cell, 10.17 Å³ per atom, 4.66 g/cm³", "Neighbours: Mg has 6 O (4 at 2.06 and 2 at 2.07 Å) [MgO₆ octahedron, angles 85 to 95°]. Fe1 has 6 O (2 at 1.92 and 4 at 2.04 Å) [FeO₆ octahedron]. Fe2 has 4 O (2 at 1.87 and 2 at 1.88 Å) [FeO₄ tetrahedron, angles 106 to 113°]. O1 has 3 Fe (1 at 1.87 and 2 at 2.04 Å) and 1 Mg at 2.07 Å. O2 has 2 Fe at 1.88 and 1.92 Å and 2 Mg at 2.06 Å. The shortest Fe–Fe distance is 2.91 Å, Mg–Fe 2.92 Å and Mg–Mg 2.98 Å.", "Elemental O couldn't be calculated in AM05, so there is no formation energy.", "Magnetism: ferrimagnetic, with a net moment of 0.23 μB per formula unit (μ₀M = 0.037 T). Spins are parallel out to 2.91 Å, and opposed in all of the Fe1–Fe2 pairs at 3.38 Å and in all at 3.48 Å. The moments within atomic spheres, whose radii are about 0.4 of each atom's shortest bond and so grow with it, are Fe1 −3.23, Fe2 3.22, O2 0.05 μB.", "This is the lowest state found from 26 collinear starts. On one structure close to the final one, rougher runs with fewer k-points give the states these energies in meV per Fe, by the share of pairs that are opposed: this order (none of Fe1–Fe1 at 2.91 Å, all of Fe1–Fe2 at 3.38 Å, all at 3.48 Å and none of Fe2–Fe2 at 3.59 Å), −313; none of Fe1–Fe1 at 2.91 Å, none of Fe1–Fe2 at 3.38 Å, all at 3.48 Å and half of Fe2–Fe2 at 3.59 Å, −138; all of Fe1–Fe1 at 2.91 Å, half of Fe1–Fe2 at 3.38 Å, half at 3.48 Å and half of Fe2–Fe2 at 3.59 Å, −103; parallel (1.4 to 3.2 μB on Fe), 0. With each relaxed and with the full k-points, this state lies 170 meV per Fe below parallel spins. The list leaves out further states, from −99 up.", "Band gap (AM05): none, as the valence and conduction bands overlap, by at least 0.57 eV. The density of states at the Fermi level, averaged over about 0.1 eV, is 0.25 per eV per atom. Its spin polarisation is 13%, in favour of the minority spin. It isn't a half-metal: the minority spin has a gap of 0.48 eV, but the Fermi level lies 0.26 eV below it."]}, "run_times": {"this_calculation": ["The learned potential PET-OMat, first guess at the structure, which DFT may not use (14 atoms): 10 s on 4 vCPUs (AMD EPYC).", "VASP, AM05 single point, 19 runs (14 atoms): from 47 s (5×5×5 k-mesh, light settings) to 25 min (7×7×7 k-mesh, spin-polarised) on 16 vCPUs, summing to 99 min.", "VASP, AM05 single point, 14 runs (28 atoms, spin-polarised): from 2.9 min (54 k-points, light settings) to 8.9 min (72 k-points) on 32 vCPUs, summing to 64 min.", "The learned potential PET-OMat, finite-difference Hessian to precondition DFT's relaxation, 5 runs: from 8 s (14 atoms) to 13 s (28 atoms) on 4 vCPUs (AMD EPYC), summing to 53 s.", "VASP, AM05 relaxation, 3 runs (14 atoms, spin-polarised): from 17 min (144 k-points, 7 steps) to 20 min (5×5×5 k-mesh, 6 steps) on 16 vCPUs, summing to 57 min.", "VASP, AM05 relaxation, 2 runs (28 atoms, spin-polarised): 20 min (36 k-points, 6 steps) and 70 min (72 k-points, 8 steps) on 32 vCPUs.", "VASP, AM05 single point with band energies (14 atoms, 7×7×7 k-mesh, bands at 599 k-points, spin-polarised): 65 min on 16 vCPUs (AMD EPYC).", "Together these used 141 vCPU-hours."]}}